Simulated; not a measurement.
{"series": "Responses to fields and strains: Al0.75Sc0.25N with n Hf on cation sites and n C on anion sites, in a cell of 48 formula units, stress-free", "what_changes": "the number n", "about": "These values are gathered from the members' own records, and the series may have further members that aren't given here. A pair of members is compared in the methods that have both. The methods disagree on it if two put it in opposite orders, each by more than any stated margin, and it's otherwise too close to tell if one is within that margin. Signs are counted likewise. A percentage is null where the mean size is within the margin. Agreement between methods doesn't show that they're right.", "quantities": [{"quantity": "the wurtzite phase's static permittivity along c", "methods_and_checks": ["DFT, for one domain at 0 K, from structures that the learned potential PET-MAD proposed. Each functional has its own relaxations. Against measurements, the static permittivity of stress-free cells in r²SCAN+rVV10 had errors of −35 to +15% (9 values) in AlN and its alloys."], "members": [{"member": "n = 0 (Al36Sc12N48)", "r²SCAN+rVV10": 11.97, "r²SCAN": 11.98, "PBEsol": 12.8, "LDA": 12.58, "HSE06": 11.86}, {"member": "n = 1 (Al35Sc12HfCN47)", "r²SCAN+rVV10": 12.8, "r²SCAN": 12.79, "PBEsol": 13.74, "LDA": 13.53, "HSE06": 12.7}, {"member": "n = 2 (Al34Sc12Hf2C2N46)", "r²SCAN+rVV10": 13.63, "r²SCAN": 13.64, "PBEsol": 14.68, "LDA": 14.45, "HSE06": 13.57}, {"member": "n = 4 (Al32Sc12Hf4C4N44)", "r²SCAN+rVV10": 15.58, "r²SCAN": 15.68, "PBEsol": 16.84, "LDA": 16.52, "HSE06": 15.44}], "agreement": {"margin": 0.05, "all methods": {"on_each_member's_sign": {"agree": 4, "disagree": 0}, "on_each_pair's_order": {"agree": 6, "disagree": 0}}, "r²SCAN against r²SCAN+rVV10": {"on_each_member's_sign": {"agree": 4, "disagree": 0}, "on_each_pair's_order": {"agree": 6, "disagree": 0}, "mean_difference": 0.0275, "mean_absolute_difference_as_percent_of_the_mean_size": 0.2, "mean_absolute_difference_in_changes_between_members_as_percent_of_their_mean_size": 2.8}, "PBEsol against r²SCAN+rVV10": {"on_each_member's_sign": {"agree": 4, "disagree": 0}, "on_each_pair's_order": {"agree": 6, "disagree": 0}, "mean_difference": 1.02, "mean_absolute_difference_as_percent_of_the_mean_size": 7.6, "mean_absolute_difference_in_changes_between_members_as_percent_of_their_mean_size": 12.0}, "LDA against r²SCAN+rVV10": {"on_each_member's_sign": {"agree": 4, "disagree": 0}, "on_each_pair's_order": {"agree": 6, "disagree": 0}, "mean_difference": 0.775, "mean_absolute_difference_as_percent_of_the_mean_size": 5.7, "mean_absolute_difference_in_changes_between_members_as_percent_of_their_mean_size": 9.3}, "HSE06 against r²SCAN+rVV10": {"on_each_member's_sign": {"agree": 4, "disagree": 0}, "on_each_pair's_order": {"agree": 6, "disagree": 0}, "mean_difference": -0.103, "mean_absolute_difference_as_percent_of_the_mean_size": 0.8, "mean_absolute_difference_in_changes_between_members_as_percent_of_their_mean_size": 2.1}}}, {"quantity": "the wurtzite phase's e33, in C/m²", "methods_and_checks": ["DFT, for one domain at 0 K, from structures that the learned potential PET-MAD proposed. Each functional has its own relaxations. Against measurements, the constants e of stress-free cells in r²SCAN+rVV10 had errors of −13 to +24% (14 values) in AlN and its alloys."], "members": [{"member": "n = 0 (Al36Sc12N48)", "r²SCAN+rVV10": 2.25, "r²SCAN": 2.17, "PBEsol": 2.36, "LDA": 2.49, "HSE06": 2.27}, {"member": "n = 1 (Al35Sc12HfCN47)", "r²SCAN+rVV10": 2.42, "r²SCAN": 2.34, "PBEsol": 2.57, "LDA": 2.71, "HSE06": 2.44}, {"member": "n = 2 (Al34Sc12Hf2C2N46)", "r²SCAN+rVV10": 2.53, "r²SCAN": 2.43, "PBEsol": 2.7, "LDA": 2.84, "HSE06": 2.55}, {"member": "n = 4 (Al32Sc12Hf4C4N44)", "r²SCAN+rVV10": 2.57, "r²SCAN": 2.5, "PBEsol": 2.79, "LDA": 2.9, "HSE06": 2.6}], "agreement": {"margin": 0.015, "all methods": {"on_each_member's_sign": {"agree": 4, "disagree": 0}, "on_each_pair's_order": {"agree": 6, "disagree": 0}}, "r²SCAN against r²SCAN+rVV10": {"on_each_member's_sign": {"agree": 4, "disagree": 0}, "on_each_pair's_order": {"agree": 6, "disagree": 0}, "mean_difference": -0.0825, "mean_absolute_difference_as_percent_of_the_mean_size": 3.4, "mean_absolute_difference_in_changes_between_members_as_percent_of_their_mean_size": 8.4}, "PBEsol against r²SCAN+rVV10": {"on_each_member's_sign": {"agree": 4, "disagree": 0}, "on_each_pair's_order": {"agree": 6, "disagree": 0}, "mean_difference": 0.163, "mean_absolute_difference_as_percent_of_the_mean_size": 6.7, "mean_absolute_difference_in_changes_between_members_as_percent_of_their_mean_size": 32.7}, "LDA against r²SCAN+rVV10": {"on_each_member's_sign": {"agree": 4, "disagree": 0}, "on_each_pair's_order": {"agree": 6, "disagree": 0}, "mean_difference": 0.293, "mean_absolute_difference_as_percent_of_the_mean_size": 12.0, "mean_absolute_difference_in_changes_between_members_as_percent_of_their_mean_size": 27.1}, "HSE06 against r²SCAN+rVV10": {"on_each_member's_sign": {"agree": 4, "disagree": 0}, "on_each_pair's_order": {"agree": 6, "disagree": 0}, "mean_difference": 0.0225, "mean_absolute_difference_as_percent_of_the_mean_size": 0.9, "mean_absolute_difference_in_changes_between_members_as_percent_of_their_mean_size": 2.8}}}, {"quantity": "the wurtzite phase's d33 with its plane clamped, in pm/V", "methods_and_checks": ["DFT, for one domain at 0 K, from structures that the learned potential PET-MAD proposed. Each functional has its own relaxations. Against measurements, the constants d of stress-free cells in r²SCAN+rVV10 had errors of −22 to +28% (9 values) in AlN and its alloys."], "members": [{"member": "n = 0 (Al36Sc12N48)", "r²SCAN+rVV10": 9.06, "r²SCAN": 8.66, "PBEsol": 10.55, "LDA": 10.84, "HSE06": 9.2}, {"member": "n = 1 (Al35Sc12HfCN47)", "r²SCAN+rVV10": 10.31, "r²SCAN": 9.85, "PBEsol": 12.25, "LDA": 12.57, "HSE06": 10.52}, {"member": "n = 2 (Al34Sc12Hf2C2N46)", "r²SCAN+rVV10": 11.16, "r²SCAN": 10.64, "PBEsol": 13.46, "LDA": 13.79, "HSE06": 11.43}, {"member": "n = 4 (Al32Sc12Hf4C4N44)", "r²SCAN+rVV10": 11.28, "r²SCAN": 10.87, "PBEsol": 13.82, "LDA": 13.92, "HSE06": 11.54}], "agreement": {"margin": 0.05, "all methods": {"on_each_member's_sign": {"agree": 4, "disagree": 0}, "on_each_pair's_order": {"agree": 6, "disagree": 0}}, "r²SCAN against r²SCAN+rVV10": {"on_each_member's_sign": {"agree": 4, "disagree": 0}, "on_each_pair's_order": {"agree": 6, "disagree": 0}, "mean_difference": -0.448, "mean_absolute_difference_as_percent_of_the_mean_size": 4.3, "mean_absolute_difference_in_changes_between_members_as_percent_of_their_mean_size": 5.5}, "PBEsol against r²SCAN+rVV10": {"on_each_member's_sign": {"agree": 4, "disagree": 0}, "on_each_pair's_order": {"agree": 6, "disagree": 0}, "mean_difference": 2.07, "mean_absolute_difference_as_percent_of_the_mean_size": 19.8, "mean_absolute_difference_in_changes_between_members_as_percent_of_their_mean_size": 46.7}, "LDA against r²SCAN+rVV10": {"on_each_member's_sign": {"agree": 4, "disagree": 0}, "on_each_pair's_order": {"agree": 6, "disagree": 0}, "mean_difference": 2.33, "mean_absolute_difference_as_percent_of_the_mean_size": 22.3, "mean_absolute_difference_in_changes_between_members_as_percent_of_their_mean_size": 39.3}, "HSE06 against r²SCAN+rVV10": {"on_each_member's_sign": {"agree": 4, "disagree": 0}, "on_each_pair's_order": {"agree": 6, "disagree": 0}, "mean_difference": 0.22, "mean_absolute_difference_as_percent_of_the_mean_size": 2.1, "mean_absolute_difference_in_changes_between_members_as_percent_of_their_mean_size": 5.9}}}, {"quantity": "the wurtzite phase's thickness coupling kt², in %", "methods_and_checks": ["DFT, for one domain at 0 K, from structures that the learned potential PET-MAD proposed. Each functional has its own relaxations. Against measurements, the coupling of stress-free cells in r²SCAN+rVV10 had errors of −4 to +94% (7 values) in AlN and its alloys."], "members": [{"member": "n = 0 (Al36Sc12N48)", "r²SCAN+rVV10": 16.1, "r²SCAN": 15.0, "PBEsol": 18.0, "LDA": 19.5, "HSE06": 16.6}, {"member": "n = 1 (Al35Sc12HfCN47)", "r²SCAN+rVV10": 18.1, "r²SCAN": 16.9, "PBEsol": 20.6, "LDA": 22.1, "HSE06": 18.6}, {"member": "n = 2 (Al34Sc12Hf2C2N46)", "r²SCAN+rVV10": 18.9, "r²SCAN": 17.7, "PBEsol": 21.8, "LDA": 23.4, "HSE06": 19.5}, {"member": "n = 4 (Al32Sc12Hf4C4N44)", "r²SCAN+rVV10": 17.4, "r²SCAN": 16.3, "PBEsol": 20.5, "LDA": 21.6, "HSE06": 18.0}], "agreement": {"margin": 0.15, "all methods": {"on_each_member's_sign": {"agree": 4, "disagree": 0}, "on_each_pair's_order": {"agree": 5, "disagree": 0, "too_close_to_tell": 1}}, "r²SCAN against r²SCAN+rVV10": {"on_each_member's_sign": {"agree": 4, "disagree": 0}, "on_each_pair's_order": {"agree": 6, "disagree": 0}, "mean_difference": -1.15, "mean_absolute_difference_as_percent_of_the_mean_size": 6.5, "mean_absolute_difference_in_changes_between_members_as_percent_of_their_mean_size": 4.4}, "PBEsol against r²SCAN+rVV10": {"on_each_member's_sign": {"agree": 4, "disagree": 0}, "on_each_pair's_order": {"agree": 5, "disagree": 0, "too_close_to_tell": 1}, "mean_difference": 2.6, "mean_absolute_difference_as_percent_of_the_mean_size": 14.8, "mean_absolute_difference_in_changes_between_members_as_percent_of_their_mean_size": 44.0}, "LDA against r²SCAN+rVV10": {"on_each_member's_sign": {"agree": 4, "disagree": 0}, "on_each_pair's_order": {"agree": 6, "disagree": 0}, "mean_difference": 4.03, "mean_absolute_difference_as_percent_of_the_mean_size": 22.8, "mean_absolute_difference_in_changes_between_members_as_percent_of_their_mean_size": 38.5}, "HSE06 against r²SCAN+rVV10": {"on_each_member's_sign": {"agree": 4, "disagree": 0}, "on_each_pair's_order": {"agree": 6, "disagree": 0}, "mean_difference": 0.55, "mean_absolute_difference_as_percent_of_the_mean_size": 3.1, "mean_absolute_difference_in_changes_between_members_as_percent_of_their_mean_size": 4.4}}}, {"quantity": "the wurtzite phase's C33, in GPa", "methods_and_checks": ["DFT, for one domain at 0 K, from structures that the learned potential PET-MAD proposed. Each functional has its own relaxations. Against measurements, the stiffness of stress-free cells in r²SCAN+rVV10 had errors of −16 to +14% (19 values) in AlN and its alloys."], "members": [{"member": "n = 0 (Al36Sc12N48)", "r²SCAN+rVV10": 248.0, "r²SCAN": 251.0, "PBEsol": 224.0, "LDA": 230.0, "HSE06": 246.0}, {"member": "n = 1 (Al35Sc12HfCN47)", "r²SCAN+rVV10": 235.0, "r²SCAN": 237.0, "PBEsol": 210.0, "LDA": 215.0, "HSE06": 232.0}, {"member": "n = 2 (Al34Sc12Hf2C2N46)", "r²SCAN+rVV10": 226.0, "r²SCAN": 229.0, "PBEsol": 200.0, "LDA": 206.0, "HSE06": 223.0}, {"member": "n = 4 (Al32Sc12Hf4C4N44)", "r²SCAN+rVV10": 228.0, "r²SCAN": 230.0, "PBEsol": 202.0, "LDA": 209.0, "HSE06": 225.0}], "agreement": {"margin": 1.5, "all methods": {"on_each_member's_sign": {"agree": 4, "disagree": 0}, "on_each_pair's_order": {"agree": 5, "disagree": 0, "too_close_to_tell": 1}}, "r²SCAN against r²SCAN+rVV10": {"on_each_member's_sign": {"agree": 4, "disagree": 0}, "on_each_pair's_order": {"agree": 5, "disagree": 0, "too_close_to_tell": 1}, "mean_difference": 2.5, "mean_absolute_difference_as_percent_of_the_mean_size": 1.1, "mean_absolute_difference_in_changes_between_members_as_percent_of_their_mean_size": 5.5}, "PBEsol against r²SCAN+rVV10": {"on_each_member's_sign": {"agree": 4, "disagree": 0}, "on_each_pair's_order": {"agree": 6, "disagree": 0}, "mean_difference": -25.2, "mean_absolute_difference_as_percent_of_the_mean_size": 10.8, "mean_absolute_difference_in_changes_between_members_as_percent_of_their_mean_size": 9.6}, "LDA against r²SCAN+rVV10": {"on_each_member's_sign": {"agree": 4, "disagree": 0}, "on_each_pair's_order": {"agree": 6, "disagree": 0}, "mean_difference": -19.2, "mean_absolute_difference_as_percent_of_the_mean_size": 8.2, "mean_absolute_difference_in_changes_between_members_as_percent_of_their_mean_size": 9.6}, "HSE06 against r²SCAN+rVV10": {"on_each_member's_sign": {"agree": 4, "disagree": 0}, "on_each_pair's_order": {"agree": 6, "disagree": 0}, "mean_difference": -2.75, "mean_absolute_difference_as_percent_of_the_mean_size": 1.2, "mean_absolute_difference_in_changes_between_members_as_percent_of_their_mean_size": 4.1}}}]}